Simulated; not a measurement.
{"formula": "BaAs2S4", "space_group": "P2_1/c", "property": "refractive index and optical absorption", "method": {"name": "r²SCAN+rVV10 by independent particles, moved to HSE06's gap, without excitons, local fields, phonons or spin–orbit coupling", "program": "dft", "known_error": "In our tests on 54 crystals with direct gaps over 1.2 eV, it missed the refractive index measured below the gap by 3% on average, while Abbe numbers were about a quarter too high, and absorption near the edge was often only half the measured."}, "notes": ["Local fields, which are strong in a molecule or a molecular ion, would lower the index most along its bonds, and can halve the birefringence.", "The onsets share the error of HSE06's gap. In our tests on 150 semiconductors to which it gave 1 to 4 eV, HSE06 missed the measured gap by 0.3 eV on average, and was up to about 1 eV too narrow in ionic ones.", "Coordinates of k are in the reciprocal axes of the conventional cell.", "The remaining notes are on the crystal's structure and ground state.", "The gap in r²SCAN+rVV10 is typically 20 to 30% too narrow, by our tests."], "caution": "The crystal's structure or ground state is in some doubt; see the notes after the results.", "values": {"refractive_index_at_long_wavelengths": 2.68, "electronic_permittivity": 7.17, "refractive_index_at_589_nm": 2.95, "refractive_index_at_589_nm_by_polarisation": {"at 28° from c": 2.89, "along b": 2.92, "at 16° from a": 3.05}, "birefringence_at_long_wavelengths": 0.105, "birefringence_at_589_nm": 0.153, "abbe_number": null, "onset_of_direct_absorption_at_1_per_μm_eV": 2.5, "onset_above_band_gap_eV": 0.34, "onset_of_direct_absorption_at_10_per_μm_eV": 2.96, "direct_absorption_at_589_nm_per_μm": 0, "efficiency_of_an_ideal_solar_cell_0.5_μm_thick_by_direct_absorption_percent": 11.4}, "structure": {"cell": {"a": 8.817, "b": 8.119, "c": 19.849, "beta": 101.96}, "sites": [["Ba", "4e", 0.0279, 0.055, 0.2989], ["Ba", "4e", 0.4717, 0.5381, 0.1815], ["As", "4e", 0.0315, 0.7028, 0.9772], ["As", "4e", 0.2062, 0.5293, 0.6283], ["As", "4e", 0.3497, 0.1546, 0.4945], ["As", "4e", 0.3682, 0.0057, 0.8801], ["S", "4e", 0.0335, 0.155, 0.1462], ["S", "4e", 0.1253, 0.5021, 0.0734], ["S", "4e", 0.1439, 0.1658, 0.9663], ["S", "4e", 0.2459, 0.677, 0.7274], ["S", "4e", 0.2781, 0.1526, 0.7842], ["S", "4e", 0.2971, 0.5492, 0.9179], ["S", "4e", 0.4284, 0.1359, 0.1523], ["S", "4e", 0.4733, 0.6905, 0.5522]], "relaxed_in": "r²SCAN+rVV10", "starting_structure": "a guess, made by putting other elements into another crystal's structure, and relaxing or resizing it with learned potentials"}, "ground_state": {"method": "r²SCAN+rVV10", "program": "dft", "energy_above_hull_meV_per_atom": 0, "magnetic_order": "none"}, "notes_on_the_results": {"notes": ["Every transition is moved up by 0.55 eV, which makes the least direct gap 2.26 eV, as in HSE06. The band gap in HSE06 is 2.17 eV, and without phonons nothing is absorbed between the two.", "The transition across r²SCAN+rVV10's least direct gap, at a point near k = (0.5, 0.07, 0), is weak: its Kane energy 2|p|²/m is 0.02 eV, as a mean over polarisations. The first transition at that point whose mean Kane energy is 1 eV or more lies 0.98 eV higher.", "The polarisations' onsets lie close together: their spread, from where one reaches 1 per μm to where all do, is 0.04 eV.", "Up to 9 eV, the mean ε₂, smoothed by 0.1 eV, has peaks of 9.1 at 4.2 eV and 7.7 at 7.1 eV.", "The mean index rises by 0.3877 from 656 to 486 nm, for an Abbe number of 5.0, which doesn't count, since the crystal absorbs at or near those wavelengths.", "Sunlight (AM1.5G) offers 11.2 mA/cm² above the band gap of 2.17 eV, of which a film 500 nm thick on a mirror, with no reflection at its front, absorbs 6.7 by direct transitions. With only the radiative loss of a perfect absorber with that gap, a film's efficiency would be 11.4%.", "The remaining notes are on the crystal's structure and ground state.", "Learned potentials relaxed some other structures of this formula and put them higher, and DFT didn't calculate them, so one may still be lower."]}, "run_times": {"this_property": ["HSE06 single point with band energies (56 atoms, 4 k-points, bands at 10 k-points): 87 s on 32 vCPUs (AMD EPYC).", "r²SCAN+rVV10 single point with independent-particle optics (56 atoms, 18 k-points, 548 bands, k·p interpolation between the k-points): 1.9 min on 16 vCPUs (AMD EPYC).", "r²SCAN+rVV10 single point with independent-particle optics (56 atoms, 18 k-points, 1 k-point for the optics, 136 empty bands): 85 s on 16 vCPUs (AMD EPYC).", "Together these used 99 vCPU-minutes."]}}